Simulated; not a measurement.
{"material": "amorphous Y₃₅Al₂₅Zr₂₃Hf₁₇ oxide", "family": "amorphous high-κ oxides", "design": {"base": "Y", "second": "Zr", "second_percent": 23, "third": "Al", "third_percent": 25, "fourth": "Hf", "fourth_percent": 17, "nitrogen": 0}, "nominal_atomic_percent": {"Al": 9.26, "Hf": 6.3, "O": 62.96, "Y": 12.96, "Zr": 8.52}, "method": "One cell of this glass, which learned potentials quenched from the melt and DFT then relaxed. One cell's values scatter about the glass's. Springs kept the hot anions from pairing. So fast a quench leaves more disorder than a real glass has, and the composition may really crystallise or unmix. VASP then calculated the cells in r²SCAN+rVV10 at one k-point, without spin. A cell counts as relaxed if no force is over 0.15 eV/Å. A learned potential proposes how the ions follow a strain or a field, and directions in which it slides are pinned. That can leave one cell's modulus a fifth too high. The moduli are Voigt's averages, an upper bound. Neighbours are counted within 1.32 times the cation's usual distance to its three nearest anions, and their means are over the cations. The mean bond length averages each kind of bond's median. The formation energy is from the elements' crystals and molecules, whose runs had their own cutoff and k-meshes, with no correction. The electrons' responses are plain r²SCAN's. The spectrum is of independent electrons on a finer mesh, with the empty bands raised by HSE06's shift. Tauc's line is fitted where α is 30,000 to 200,000 per cm, and no gap is given where it ends well below the cells' lowest transitions. The index is at 633 nm, from ε∞ in a finite field, with that spectrum's dispersion.", "check_against_measurements": {"summary": "Against measurements on dense films and bulk glasses of oxides and oxynitrides, this method's mean error, and its root-mean-square error in a change, were: density 1% low and 5% (45 cases); Young's modulus 18% low and 21% (29 cases); index 1% high and 3% (34 cases); dielectric constant κ 3% low and 37% (76 cases); Tauc gap 13% low and 23% (31 cases, and 1 with no value). Over amorphous materials of all sorts, they were 1% high and 2% for 50 bond lengths, and 1% high and 13% for 53 coordination numbers. No formation energy or thermal conductivity was compared.", "properties": {"density": {"bar": "met", "least_change_taken_as_resolved": "12%"}, "Young's modulus": {"bar": "missed, with an error in a change of 21% (23% among films), against a bar of 11% and 64% for predicting no change", "least_change_taken_as_resolved": "26%"}, "refractive index": {"bar": "missed, with an error in a change of 4.1% among films, against a bar of 3.5% and 19% for predicting no change", "least_change_taken_as_resolved": "7%"}, "dielectric constant κ": {"bar": "missed, with an error in a change of 37% (45% among films), against a bar of 15% and 90% for predicting no change", "least_change_taken_as_resolved": "57%"}, "Tauc gap": {"bar": "missed, with an error in a change of 23%, against a bar of 9% and 39% for predicting no change", "least_change_taken_as_resolved": "26%"}, "mean bond length": {"bar": "missed, with an error in a change of 2.7% among films, against a bar of 2% and 22% for predicting no change", "least_change_taken_as_resolved": "4%"}, "mean coordination number": {"bar": "missed, with an error in a change of 13% (15% among films), against a bar of 10% and 69% for predicting no change", "least_change_taken_as_resolved": "17%"}}}, "atoms_in_the_cell": {"Al": 9, "Hf": 7, "O": 63, "Y": 13, "Zr": 8}, "density_g_per_cm3": 5.82, "youngs_modulus_gpa": 116.057, "mean_coordination": 6.108, "mean_bond_length_angstrom": 2.139, "formation_energy_ev_per_atom": -3.644, "static_dielectric_constant": 19.442, "refractive_index": 2.006, "tauc_gap_ev": 5.452, "bulk_modulus_gpa": 124.333, "shear_modulus_gpa": 43.162, "electronic_dielectric_constant": 3.914, "hse06_gap_between_levels_at_gamma_ev": 5.115, "failures": [], "structure_from_the_learned_potential": {"cubic_cell_side_angstrom": 10.826, "positions_angstrom": {"Al": [[8.924, 5.291, 7.122], [2.874, 5.587, 10.446], [0.876, 6.176, 8.538], [1.982, 5.495, 6.178], [4.316, 10.81, 0.651], [3.535, 2.776, 4.84], [6.668, 8.955, 6.062], [9.394, 2.283, 5.852], [0.987, 3.122, 5.327]], "Hf": [[8.926, 0.014, 4.152], [6.725, 8.041, 3.247], [3.698, 3.619, 7.92], [7.317, 2.858, 2.765], [5.062, 5.587, 4.63], [10.154, 4.892, 0.433], [3.105, 8.779, 8.998]], "O": [[0.649, 8.689, 1.141], [6.16, 8.576, 1.34], [0.136, 2.715, 6.881], [6.833, 8.263, 7.728], [10.506, 0.853, 8.95], [4.612, 2.182, 6.198], [6.133, 7.148, 5.517], [9.184, 6.524, 5.95], [8.95, 9.18, 0.334], [1.297, 7.837, 9.08], [8.382, 9.28, 5.571], [8.97, 3.832, 2.203], [9.826, 0.516, 5.978], [5.618, 2.792, 8.513], [0.03, 8.34, 4.1], [1.084, 5.516, 10.323], [3.698, 4.27, 3.775], [8.396, 2.127, 7.589], [6.533, 4.165, 4.239], [2.822, 9.833, 4.239], [7.853, 1.754, 4.682], [0.249, 2.9, 10.611], [2.41, 7.507, 2.706], [3.512, 10.262, 7.077], [2.062, 1.701, 5.037], [10.366, 2.719, 4.338], [5.165, 6.741, 2.969], [9.121, 6.504, 0.115], [2.349, 5.26, 8.019], [5.9, 9.434, 4.48], [4.981, 4.885, 6.635], [8.185, 6.724, 3.209], [9.433, 8.747, 8.307], [6.128, 3.503, 1.31], [4.497, 9.983, 9.903], [7.319, 5.077, 7.787], [4.006, 4.371, 9.836], [2.641, 2.009, 8.438], [3.106, 6.343, 5.069], [0.001, 5.764, 2.245], [0.927, 6.832, 6.704], [0.919, 9.417, 6.633], [4.403, 1.848, 3.528], [8.678, 3.758, 10.146], [2.58, 3.794, 6.099], [10.713, 0.081, 3.325], [3.391, 9.631, 1.551], [3.313, 5.466, 1.359], [1.881, 10.412, 9.347], [8.422, 1.163, 2.136], [3.513, 7.287, 10.389], [10.227, 5.083, 8.307], [8.791, 3.995, 5.918], [6.36, 10.666, 6.758], [7.273, 10.607, 9.722], [1.127, 0.514, 1.146], [5.765, 0.571, 1.392], [8.179, 9.459, 2.816], [0.852, 4.901, 4.792], [6.154, 6.415, 9.658], [3.514, 1.53, 0.276], [1.656, 3.515, 2.252], [3.958, 7.648, 7.568]], "Y": [[9.715, 7.829, 1.994], [1.353, 0.625, 7.001], [10.772, 2.074, 2.252], [6.492, 4.236, 10.009], [3.939, 3.145, 1.766], [8.441, 10.676, 7.756], [2.637, 8.401, 5.808], [7.77, 7.974, 9.762], [4.516, 0.187, 4.946], [6.672, 3.219, 6.449], [0.013, 9.377, 9.948], [9.46, 5.143, 4.094], [5.073, 0.58, 8.319]], "Zr": [[7.453, 10.498, 0.981], [1.677, 1.392, 10.272], [1.496, 9.674, 2.648], [4.008, 7.654, 1.508], [10.218, 8.249, 6.024], [1.96, 5.476, 3.004], [5.723, 6.592, 7.691], [9.92, 2.843, 8.795]]}}, "structure_relaxed_by_dft": {"cubic_cell_side_angstrom": 10.776, "positions_angstrom": {"Al": [[8.868, 5.274, 7.108], [2.849, 5.564, 10.386], [0.857, 6.138, 8.511], [1.972, 5.464, 6.162], [4.323, 10.76, 0.64], [3.527, 2.774, 4.807], [6.619, 8.917, 6.028], [9.346, 2.261, 5.844], [0.978, 3.102, 5.293]], "Hf": [[8.898, 0.021, 4.135], [6.702, 8.007, 3.222], [3.688, 3.6, 7.882], [7.257, 2.836, 2.749], [5.051, 5.56, 4.601], [10.082, 4.857, 0.45], [3.084, 8.736, 8.92]], "O": [[0.677, 8.624, 1.116], [6.167, 8.529, 1.291], [0.139, 2.696, 6.853], [6.782, 8.251, 7.702], [10.46, 0.841, 8.924], [4.58, 2.184, 6.181], [6.115, 7.121, 5.485], [9.099, 6.499, 5.928], [8.928, 9.149, 0.335], [1.287, 7.793, 9.036], [8.326, 9.241, 5.538], [8.922, 3.814, 2.173], [9.8, 0.495, 5.956], [5.594, 2.781, 8.478], [0.038, 8.293, 4.101], [1.066, 5.493, 10.292], [3.686, 4.256, 3.752], [8.349, 2.096, 7.546], [6.527, 4.156, 4.214], [2.809, 9.826, 4.216], [7.797, 1.737, 4.685], [0.243, 2.894, 10.566], [2.424, 7.492, 2.723], [3.493, 10.199, 7.031], [2.058, 1.7, 4.967], [10.297, 2.687, 4.319], [5.153, 6.703, 2.937], [9.046, 6.468, 0.112], [2.347, 5.235, 8.006], [5.849, 9.38, 4.446], [4.957, 4.859, 6.593], [8.147, 6.684, 3.182], [9.381, 8.685, 8.259], [6.093, 3.508, 1.303], [4.488, 9.913, 9.85], [7.275, 5.053, 7.784], [3.972, 4.317, 9.82], [2.66, 1.97, 8.38], [3.092, 6.302, 5.044], [10.774, 5.746, 2.243], [0.892, 6.769, 6.686], [0.928, 9.346, 6.648], [4.447, 1.874, 3.507], [8.615, 3.702, 10.118], [2.563, 3.771, 6.076], [10.678, 0.068, 3.295], [3.408, 9.59, 1.548], [3.295, 5.461, 1.352], [1.884, 10.369, 9.286], [8.407, 1.167, 2.15], [3.494, 7.253, 10.314], [10.163, 5.047, 8.296], [8.757, 3.972, 5.915], [6.31, 10.632, 6.71], [7.24, 10.584, 9.679], [1.144, 0.505, 1.127], [5.757, 0.58, 1.409], [8.15, 9.418, 2.806], [0.839, 4.873, 4.775], [6.084, 6.4, 9.624], [3.522, 1.517, 0.25], [1.649, 3.499, 2.231], [3.922, 7.594, 7.49]], "Y": [[9.689, 7.797, 1.992], [1.351, 0.609, 6.954], [10.726, 2.059, 2.232], [6.455, 4.227, 9.969], [3.916, 3.152, 1.727], [8.374, 10.614, 7.723], [2.613, 8.359, 5.735], [7.69, 7.946, 9.753], [4.508, 0.204, 4.924], [6.64, 3.184, 6.421], [0.014, 9.335, 9.892], [9.397, 5.111, 4.08], [5.02, 0.598, 8.283]], "Zr": [[7.448, 10.469, 0.98], [1.673, 1.395, 10.204], [1.511, 9.638, 2.62], [4.008, 7.618, 1.476], [10.151, 8.208, 6.03], [1.947, 5.477, 3.002], [5.687, 6.567, 7.652], [9.86, 2.82, 8.762]]}}, "run_times": ["melt and quench on the learned potential PET-MAD-S 1.6 (with VASP's single points, to correct its pressure), 6 runs (97 to 100 atoms): 4,415 to 8,133 s each on 4 vCPUs (AMD EPYC).", "r²SCAN+rVV10 relaxation in VASP, 6 runs (97 to 100 atoms): 164 to 523 s each on 16 vCPUs (AMD EPYC, Intel Xeon).", "r²SCAN response to a field in VASP, 4 runs (97 to 100 atoms): 759 to 1,143 s each on 16 vCPUs (AMD EPYC, Intel Xeon).", "r²SCAN+rVV10 force constants in VASP, 4 runs (97 to 100 atoms): 257 to 779 s each on 16 vCPUs (AMD EPYC, Intel Xeon).", "r²SCAN+rVV10 elastic constants in VASP, 6 runs (97 to 100 atoms): 612 to 1,409 s each on 16 vCPUs (AMD EPYC, Intel Xeon).", "HSE06 levels in VASP, 4 runs (97 to 100 atoms): 126 to 262 s each on 16 vCPUs (AMD EPYC, Intel Xeon).", "r²SCAN optical spectrum in VASP, 4 runs (97 to 100 atoms): 377 to 859 s each on 16 vCPUs (AMD EPYC, Intel Xeon)."]}